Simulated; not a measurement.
{"formula": "PbGa2UBr8", "space_group": "P2/m", "property": "magnetic ground state among collinear orders", "method": {"name": "r²SCAN+U (U = 1 eV on uranium)", "program": "dft", "known_error": "On oxides and halides of Ce and uranium we have tested it on only two measured magnets, which are too few to give its error."}, "notes": ["The moments are spins alone, and a site's is that within a sphere whose radius is about 0.4 of its atom's shortest bond.", "A label such as Br2 counts that element's sites, in the structure's order.", "The values with spin–orbit coupling rest on a further run, with no atom moved and the spins started along c. All the others leave it out. A small change in an actinide's spin doesn't show that the coupling matters little.", "The moments on uranium are the spins alone, without the orbital moment, which opposes the spin and is usually as large or larger. The real moments on uranium, and their order, may be quite different, or they may vanish.", "In our tests on UO₂, CeO₂ and CeF₃, the gap in r²SCAN+U was about 1 to 3 eV too narrow (against the measured gaps in Chen and Kaltsoyannis, J. Phys. Chem. C 126, 11426, 2022; Lukens et al., Chemical Science, 2023; and Itoh et al., Journal of Luminescence, 2009)."], "caution": "Some of these results are doubtful; see the notes after them.", "values": {"magnetic_order": "ferromagnetic", "kind_of_order_is_decided_in_this_method": false, "net_moment_μB_per_formula_unit": 2.0, "magnetisation_T": 0.053, "site_moments_μB": {"U": 1.98, "Br2": -0.05}, "with_spin_orbit": {"sizes_of_spin_moments_μB": {"U": 1.86}, "net_spin_moment_μB_per_formula_unit": 1.91}, "without_it_on_the_same_k_points": {"sizes_of_spin_moments_μB": {"U": 1.98}, "net_spin_moment_μB_per_formula_unit": 2.0}, "list_of_orders": [{"order": "spins opposed in all of the U–U pairs at 6.92 Å, all at 7.23 Å and all at 8.87 Å", "energy_meV_per_magnetic_atom": -0.3}, {"order": "spins opposed in none of the U–U pairs at 6.92 Å, all at 7.23 Å and all at 8.87 Å", "energy_meV_per_magnetic_atom": -0.3}, {"order": "spins opposed in all of the U–U pairs at 6.92 Å, none at 7.23 Å and all at 8.87 Å", "energy_meV_per_magnetic_atom": -0.3}, {"order": "spins opposed in none of the U–U pairs at 6.92 Å, all at 7.23 Å and none at 8.87 Å", "energy_meV_per_magnetic_atom": -0.3}, {"order": "parallel spins", "energy_meV_per_magnetic_atom": 0}]}, "structure": {"cell": {"a": 6.925, "b": 8.87, "c": 7.229, "beta": 92.06}, "sites": [["Pb", "1a", 0, 0, 0], ["Ga", "2l", 0.5, 0.2333, 0.5], ["U", "1b", 0, 0.5, 0], ["Br", "2m", 0.2619, 0, 0.3427], ["Br", "2n", 0.2184, 0.5, 0.3211], ["Br", "4o", 0.2341, 0.2662, 0.8584]], "relaxed_in": "r²SCAN+U (U = 1 eV on uranium)", "starting_structure": "a calculated one from the Alexandria database"}, "ground_state": {"method": "r²SCAN+U", "program": "dft", "energy_above_hull_meV_per_atom": 114}, "notes_on_the_results": {"notes": ["By their coarse meshes of k-points, the list's energies can be several meV off.", "The lowest orders that were compared lie within 1 meV per magnetic atom of each other, so in this method the crystal would order only below about 10 K, if at all, unless other pairs of spins couple more strongly.", "The magnetic order is undecided, since the lowest states are too close to rank with confidence. One of them has opposed spins and no net moment, and the values are for another.", "No state is clearly lower than this one, of those found from nine collinear starts. The list's distances and energies, per U, are from rougher runs with fewer k-points, on the structure relaxed from parallel spins. With the full k-points, and relaxed only where that promised a gain, the best other state lies 0.3 meV per U lower. That is so slight that parallel spins are shown by convention. The gap depends on the order: in r²SCAN+U and on the same k-points, another state, with opposed spins and no net moment, has a gap that is 0.05 eV wider. The list leaves out further states, from −0.3 up.", "An order of the f orbitals shifts atoms by up to 0.02 Å, which is averaged out in the structure that is given.", "The electrons with a U may settle in several states, and this is the lowest that a search found in this cell. The orbitals with a U have less symmetry than the starting structure, and the atoms were free to follow. A run that starts from free atoms' orbitals, with high parallel spins, ends instead in another insulating state. That lies 10 meV per atom above the lowest state that a search of the orbitals finds, with both on a starting guess that a learned potential had relaxed and DFT hadn't."]}}